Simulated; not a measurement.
{"formula": "BeO", "space_group": "F-43m", "property": "Pockels effect", "method": {"name": "r²SCAN perturbation theory for χ⁽²⁾, the Raman tensors, the Born charges and the vibrations at Γ, in a clamped cell at 0 K and at low optical frequency", "program": "The DFT code, with our own scripts for combining those by Veithen, Gonze and Ghosez's formula", "known_error": "In our tests on ten bulk crystals with gaps over 1.5 eV in r²SCAN, a main entry was typically 16% from the measured one and 0.6 to 1.3 times it, but three or four times off against films of AlN and GaN, and other entries were rougher."}, "notes": ["r is in Voigt's notation, with x, y and z along a, b and c. Symmetry gives the entries that aren't listed, and all change sign in the inverted crystal.", "Each largest value is over all polarisations of the light and directions of the field. The field's sense, which isn't given, is the one that makes r positive, and its parts' signs follow that.", "A field E changes the refractive index n by −n³rE/2.", "A direction in square brackets is a lattice vector's.", "The remaining notes are on the crystal's structure and ground state.", "The gap in r²SCAN is typically 20 to 30% too narrow, by our tests."], "caution": "The crystal's structure or ground state is in some doubt; see the notes after the results.", "values": {"largest_r_pm_per_V": 0.72, "largest_n3r_pm_per_V": 3.68, "largest_n3r_over_the_permittivity_along_the_field_pm_per_V": 0.54, "of_the_largest_r": {"light_polarised": "along [111]", "field": "along [111]", "electrons_part_pm_per_V": -0.09, "ions_part_pm_per_V": 0.82, "clamped_permittivity_along_the_field": 6.86, "vibrations_that_give_most": [{"frequency_cm-1": 727, "part_pm_per_V": 0.82, "kinetic_energy": "64% on Be and 36% on O"}]}, "r_pm_per_V": {"r41": 0.63}, "electrons_parts_pm_per_V": {"r41": -0.08}, "ions_parts_pm_per_V": {"r41": 0.71}, "refractive_index": 1.719}, "measured": ["Measured on BeO (P63mc): refractive index 1.71 (average index).", "Measured on BeO (P63mc): refractive index 1.718 (powder, fired at 1700 C).", "Measured on BeO (hexagonal, P63mc): refractive index 1.719 (293 K)."], "structure": {"cell": {"a": 3.796}, "sites": [["Be", "4a", 0, 0, 0], ["O", "4c", 0.25, 0.25, 0.25]], "relaxed_in": "r²SCAN", "starting_structure": "a calculated one from the Alexandria database"}, "ground_state": {"method": "r²SCAN", "program": "dft", "energy_above_hull_meV_per_atom": 7, "magnetic_order": "none"}, "notes_on_the_results": {"notes": ["The electrons' response keeps r²SCAN's own gap, which is about 7.8 eV on its k-mesh, though a mesh can miss the band edges. The cell is clamped, as above its acoustic resonances, so the part that a piezoelectric strain adds is left out.", "The product n³r is largest for about the same light and field as r.", "The ratio of n³r to the clamped permittivity along the field is largest for about the same light and field as r.", "The remaining notes are on the crystal's structure and ground state.", "The crystal lies 7 meV per atom above another structure of this formula, a measured one (COD 9008861) in space group P6_3mc."]}, "run_times": {"this_property": ["r²SCAN DFPT Raman tensors and χ⁽²⁾ with their ground state (2 atoms, 6×6×6 k-mesh, 8×8×8 k-mesh for the density and further k-points of its own for the field's response): 8 s on 16 vCPUs (AMD EPYC).", "r²SCAN DFPT Γ-point phonons, permittivity and Born charges with their ground state (2 atoms, 9×9×9 k-mesh, further k-points of its own for the field's response): 6 s on 4 vCPUs (AMD EPYC).", "Together these used 2.5 vCPU-minutes."]}}